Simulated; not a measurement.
{"formula": "RbLiSnS2", "space_group": "C2/m", "property": "Bader charges", "method": {"name": "r²SCAN+rVV10, with Bader's analysis of the density", "program": "our DFT code", "known_error": "In our tests on over 100 crystals, our DFT code's and VASP's mean charges of an element differed by 0.01 e in the median, and by about 0.3 e at most, in perchlorates, where our DFT code's match a calculation with all the electrons."}, "notes": ["Sites are numbered by element in the order of the structure's list, and are given only where an element's atoms differ by 0.05 e or more.", "A Bader charge is not an oxidation state: in a salt it's usually smaller, and in an alloy it also counts how the atoms share the space.", "Our own script averages the atoms' charges, and gives any maximum of the density on a bond between two like atoms of a non-metal or metalloid to those atoms.", "The values leave out spin–orbit coupling.", "The remaining notes are on the crystal's structure and ground state.", "The gap in r²SCAN+rVV10 is typically 20 to 30% too narrow, by our tests."], "caution": "The crystal's structure or ground state is in some doubt; see the notes after the results.", "structure": {"cell": {"a": 15.264, "b": 3.972, "c": 9.264, "beta": 107.07}, "sites": [["Rb", "4i", 0.1399, 0, 0.2545], ["Li", "4i", 0.2022, 0, 0.9082], ["Sn", "4i", 0.4343, 0, 0.3167], ["S", "4i", 0.1637, 0, 0.6321], ["S", "4i", 0.3653, 0, 1.0339]], "relaxed_in": "r²SCAN+rVV10", "starting_structure": "a calculated one from the Alexandria database"}, "values": {"mean_charges_e": {"Rb": 0.82, "Li": 0.87, "Sn": 0.86, "S": -1.27}, "charges_of_unlike_sites_e": {"S1": -1.16, "S2": -1.38}, "mean_basin_volumes_Å3": {"Rb": 29.2, "Li": 3.3, "Sn": 29.1, "S": 36.1}}, "ground_state": {"method": "r²SCAN+rVV10", "program": "our DFT code", "energy_above_hull_meV_per_atom": 30, "magnetic_order": "none"}, "notes_on_the_results": {"notes": ["The remaining notes are on the crystal's structure and ground state.", "The crystal's relaxation moved far from the starting structure."]}, "run_times": {"this_property": ["Our DFT code, r²SCAN+rVV10 single point with Bader charges (10 atoms, 144 k-points): 5 s on 16 vCPUs (AMD EPYC)."]}}